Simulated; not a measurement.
{"formula": "Ce2MnO2S2", "space_group": "C2/m", "property": "magnetic ordering temperature, exchange couplings and magnons", "method": {"name": "r²SCAN fit to collinear orders' energies, with a classical Monte Carlo", "program": "The DFT code and UppASD 6.0.2", "known_error": "On insulators in our tests, it came within a quarter of the measured ordering temperature for 8 of 17, and was mostly too high."}, "notes": ["The Curie–Weiss temperature is much rougher than an ordering temperature, and can have the wrong sign where couplings compete.", "For Cr, Mn, Fe and Ni, r²SCAN's couplings are about 1.2 to 2.2 times too strong (judging by Alaei et al., arXiv:2504.15764). Classical spins order too low, which partly hides that in the temperature.", "The remaining notes are on the crystal's structure and ground state.", "r²SCAN leaves the 4f electron of trivalent Ce at the Fermi level, which can make an insulator a metal. A partly filled 4f shell has several states in r²SCAN, and a calculation can end in one that is up to 0.1 eV per atom above the lowest.", "Beside the open 4f shell of trivalent Ce, Eu or Yb, the gap in r²SCAN usually opens at the 4f levels, and was 4 to 8 times too narrow in our tests on five oxides.", "r²SCAN can choose the wrong magnetic order, or give one to a crystal that really has none."], "caution": "Some of these results are doubtful; see the notes after them.", "structure": {"cell": {"a": 11.434, "b": 3.862, "c": 6.88, "beta": 121.89}, "sites": [["Ce", "4i", 0.1903, 0, 0.7293], ["Mn", "2a", 0, 0, 0], ["O", "4i", 0.1968, 0, 0.0829], ["S", "4i", 0.4385, 0, 0.6808]], "relaxed_in": "r²SCAN", "starting_structure": "a calculated one from the Alexandria database"}, "values": {"neel_temperature_K": null}, "ground_state": {"method": "r²SCAN", "program": "dft", "energy_above_hull_meV_per_atom": 55, "magnetic_order": "antiferromagnetic"}, "notes_on_the_results": {"notes": ["Those differ slightly, which adds to the error of any difference between the runs, and can by itself fail a check.", "The fit is too poor for any of the figures below to be given as a value. Such a misfit comes from couplings of more than two spins, from orbitals that are filled differently in different orders, or from longer couplings than could be fitted.", "The couplings are from the energies of collinear orders, with the relaxed crystal held. 35 runs were made, in cells of up to 14 atoms, of which 3 are left out, for moments that changed their sizes or directions. The k-meshes have 72 to 144 points.", "They are fitted to E = −Σ J e·e over pairs of unit vectors, so a positive J favours parallel spins. There are 7 couplings, out to 4.3 Å, which take in those of longer bonds. Of the couplings, 6 are too small to tell from none, and taken as none. The fit misses the energies by 4.6 meV per spin, where those energies span 26 meV per spin. The spins are Ce 1.0 and Mn 5.0 μB, by the orders' net moments. Spin–orbit coupling is left out, and the functional describes the f moments of Ce badly, so what follows may be far from the truth.", "The chief couplings in meV, each with the first atom's number of such neighbours: Ce–Ce +6.02 (1 at 3.79 Å).", "All of one atom's couplings add up to: Ce +6.02, Mn 0.00 meV.", "In the model this order is stable against every small turn, so no spiral, canting or other order lies lower.", "In a classical Monte Carlo (UppASD) it is disordered even at a twenty-fifth of the 23 K of mean field, so no ordering temperature or magnons are given. Its couplings of over a twentieth of the strongest join the spins only into small groups. The Curie–Weiss temperature is +1.7 K for these classical spins.", "With the same couplings, quantum spins that all had one S would have mean-field and Curie–Weiss temperatures (S + 1)/S times as large as these classical ones. But the model's moments differ in size, and if the real spins do too, no such factor holds."]}, "run_times": {"this_property": ["r²SCAN single point, 15 runs (14 atoms, spin-polarised): from 14 s to 42 s (both of those: 80 k-points) on 16 vCPUs (Intel Xeon), summing to 6.0 min.", "r²SCAN single point, 3 runs (spin-polarised): from 29 s (7 atoms, 144 k-points) to 62 s (14 atoms, 72 k-points) on 4 vCPUs (Intel Xeon), summing to 2.2 min.", "r²SCAN single point, 11 runs (14 atoms, spin-polarised): from 1.8 min (108 k-points) to 9.8 min (72 k-points) on 16 vCPUs (Intel Xeon), summing to 62 min.", "r²SCAN single point, 6 runs (spin-polarised): from 2.5 min to 18 min (both of those: 14 atoms, 72 k-points) on 4 vCPUs (Intel Xeon), summing to 57 min.", "r²SCAN single point, with its SCF unconverged (14 atoms, 72 k-points, spin-polarised): 11 min on 4 vCPUs (Intel Xeon).", "r²SCAN single point, with its SCF unconverged, 2 runs (14 atoms, 108 k-points, spin-polarised): 4.8 to 6.4 min each on 16 vCPUs (Intel Xeon).", "UppASD, classical Heisenberg Monte Carlo temperature scan with the model's ground state and spin waves (6 spins and 2 couplings per cell, supercells of some thousands of spins): 6 s on 16 vCPUs (Intel Xeon).", "Together these used 26 vCPU-hours."]}}